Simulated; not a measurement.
{"formula": "Mg2AgAl3", "space_group": "R-3m", "property": "plasma frequency and Fermi velocity", "method": {"name": "r²SCAN", "program": "The DFT code and BoltzTraP2 26.3.1", "known_error": "In our tests on 28 metals, its plasma frequencies missed the measured ones by 13% in the median and were mostly too high, most of all in the magnets Fe and FeSn, at 1.7 and 2.6 times the measured."}, "notes": ["BoltzTraP2 interpolated the bands from 1469 irreducible k-points. The sums over the Fermi surface are at 300 K, without spin–orbit coupling. The plasma frequency is Drude's, unscreened. All electrons are taken to have one mean free path λ, which isn't calculated. Correlations that make electrons heavier are left out."], "caution": "The crystal's structure or ground state is in some doubt; see the notes after the results.", "values": {"plasma_frequency_eV": 6.96, "rms_fermi_velocity_1e5_m_per_s": 9.45, "resistivity_times_mean_free_path_1e-16_ohm_m2": 10.2, "lowest_plasma_frequency_eV": 5.43, "highest_plasma_frequency_eV": 7.61, "resistivity_times_mean_free_path_along_best_axis_1e-16_ohm_m2": 8.71, "resistivity_times_mean_free_path_along_worst_axis_1e-16_ohm_m2": 15.3}, "structure": {"cell": {"a": 5.411, "c": 12.939}, "sites": [["Mg", "6c", 0, 0, 0.3756], ["Ag", "3a", 0, 0, 0], ["Al", "9d", 0.5, 0, 0.5]], "relaxed_in": "r²SCAN", "starting_structure": "a calculated one from the Alexandria database"}, "ground_state": {"method": "r²SCAN", "program": "dft", "energy_above_hull_meV_per_atom": 40, "magnetic_order": "none"}, "notes_on_the_results": {"notes": ["The plasma frequency is 7.61 eV in the ab plane and 5.43 along c, with a root mean square of 6.96. On their own k-mesh, these sums have 0.38 states per eV and atom at the Fermi level.", "The resistivity times λ is 8.71 × 10⁻¹⁶ Ω m² in the ab plane and 15.3 along c, with a harmonic mean of 10.2.", "The remaining notes are on the crystal's structure and ground state.", "Another structure of this formula, one built by analogy with a form of Ce₂AgAl₃, in space group P6_3/mmc, lies 31 meV per atom below the crystal."]}, "run_times": {"this_property": ["r²SCAN single point with band energies, 2 runs (6 atoms, 432 k-points): 11 s (bands at 85 k-points) and 13 s (bands at 198 k-points) on 4 vCPUs (AMD EPYC).", "r²SCAN single point with band energies, 5 runs (6 atoms, 432 k-points): from 5 s (bands at 489 k-points) to 9 s (bands at 1,469 k-points) on 16 vCPUs (AMD EPYC), summing to 35 s.", "BoltzTraP2, band interpolation and Boltzmann transport, 4 runs (6 atoms, 6 bands): from 12 s (85 irreducible k-points) to 20 s (1,469 irreducible k-points) on 4 vCPUs (AMD EPYC), summing to 58 s.", "Together these used 15 vCPU-minutes."]}}